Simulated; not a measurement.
{"material": "amorphous Si₆₁H₁₆B₁₅O₈ at 2.380 g/cm³", "family": "covalent amorphous films", "design": {"base": "Si", "second": "O", "second_percent": 8, "third": "H", "third_percent": 16, "fourth": "B", "fourth_percent": 15, "packing": 104}, "nominal_atomic_percent": {"B": 15.0, "H": 16.0, "O": 8.0, "Si": 61.0}, "method": "One cell of this glass, which learned potentials quenched from the melt and DFT then relaxed. One cell's values scatter about the glass's. Springs hindered gas molecules from forming while it was hot, and O from bonding to C or H. The density is an input. So fast a quench leaves far more dangling bonds than a real film has, and the composition may really crystallise or unmix. VASP then calculated the cells in r²SCAN+rVV10 at one k-point, without spin. A cell counts as relaxed if no force is over 0.15 eV/Å. A learned potential proposes how the ions follow a strain or a field, and directions in which it slides are pinned. That can leave one cell's modulus a fifth too high. The moduli are Voigt's averages, an upper bound. Neighbours are counted within 0.4 Å of the sum of their covalent radii but not across four-membered rings, and their means are over the atoms other than hydrogen. The mean bond length averages each kind of bond's median, and leaves out bonds to hydrogen. The formation energy is from the elements' crystals and molecules, whose runs had their own cutoff and k-meshes, with no correction. The electrons' responses are plain r²SCAN's. The spectrum is of independent electrons on a finer mesh, with the empty bands raised by HSE06's shift. The index is at 633 nm, from ε∞ in a finite field, with that spectrum's dispersion. A defect's absorption can pull a cell's index below √ε∞.", "check_against_measurements": {"summary": "Against measurements on deposited films, at their measured densities, this method's mean error, and its root-mean-square error in a change, were: Young's modulus 15% high and 31% (9 cases, and 4 with no value); index 31% high and 76% (10 cases, and 7 with no value); dielectric constant κ 4% low and 23% (13 cases, and 1 with no value). Over amorphous materials of all sorts, they were 1% high and 2% for 50 bond lengths, and 1% high and 13% for 53 coordination numbers. The index did no better than predicting no change. No formation energy or thermal conductivity was compared.", "properties": {"Young's modulus": {"bar": "missed, with an error in a change of 31%, against a bar of 22% and 143% for predicting no change", "least_change_taken_as_resolved": "37%"}, "dielectric constant κ": {"bar": "missed, with an error in a change of 23%, against a bar of 15% and 40% for predicting no change", "least_change_taken_as_resolved": "27%"}, "mean bond length": {"bar": "missed, with an error in a change of 2.7% among films, against a bar of 2% and 22% for predicting no change", "least_change_taken_as_resolved": "4%"}, "mean coordination number": {"bar": "missed, with an error in a change of 13% (15% among films), against a bar of 10% and 69% for predicting no change", "least_change_taken_as_resolved": "17%"}}, "failed": {"refractive index": "an error in a change of 76%, against a bar of 3.5% and 18% for predicting no change"}}, "atoms_in_the_cell": {"B": 17, "H": 19, "O": 9, "Si": 70}, "density_g_per_cm3": 2.38, "youngs_modulus_gpa": 111.293, "mean_coordination": 4.021, "mean_bond_length_angstrom": 2.165, "formation_energy_ev_per_atom": -0.08, "pressure_gpa": 4.203, "bulk_modulus_gpa": 83.892, "shear_modulus_gpa": 43.512, "failures": [], "structure_from_the_learned_potential": {"cubic_cell_side_angstrom": 11.729, "positions_angstrom": {"B": [[8.553, 10.01, 5.507], [4.689, 8.102, 2.843], [6.49, 7.282, 9.116], [6.897, 10.747, 2.615], [7.801, 11.312, 6.345], [7.722, 3.657, 9.164], [2.175, 9.823, 4.925], [9.007, 10.411, 7.214], [8.774, 0.383, 7.57], [3.104, 7.559, 2.674], [8.335, 5.566, 3.128], [8.9, 3.074, 10.41], [7.504, 8.633, 5.308], [6.793, 0.661, 2.399], [6.028, 0.553, 10.457], [9.094, 1.431, 10.884], [6.718, 8.982, 9.422]], "H": [[8.096, 0.773, 8.462], [7.86, 7.889, 4.444], [9.334, 10.265, 4.627], [7.663, 10.003, 2.057], [6.746, 11.172, 6.902], [8.725, 0.477, 10.296], [8.052, 3.298, 8.074], [7.301, 8.23, 6.416], [6.879, 11.473, 10.302], [7.386, 6.587, 9.493], [10.225, 7.954, 3.164], [5.572, 7.391, 2.453], [5.917, 9.76, 9.014], [10.005, 9.522, 1.842], [8.468, 9.715, 8.018], [9.484, 5.166, 3.085], [8.841, 6.122, 8.075], [7.783, 4.838, 9.387], [7.098, 8.116, 8.401]], "O": [[10.028, 7.962, 9.599], [7.752, 9.366, 10.212], [10.072, 10.247, 10.859], [9.092, 8.123, 0.349], [8.136, 6.84, 2.469], [4.475, 6.155, 10.891], [8.509, 5.604, 0.143], [6.582, 7.326, 0.349], [10.447, 5.442, 10.069]], "Si": [[5.251, 6.301, 7.891], [5.586, 3.537, 3.895], [0.472, 10.614, 5.485], [9.232, 8.896, 10.665], [10.98, 7.357, 6.171], [0.305, 1.327, 10.888], [0.88, 6.568, 7.656], [11.225, 6.825, 9.696], [10.795, 9.554, 6.939], [5.144, 1.412, 3.319], [0.144, 2.068, 1.368], [1.58, 2.312, 5.025], [9.396, 5.758, 6.76], [3.119, 7.352, 7.69], [9.686, 4.64, 11.295], [3.577, 9.058, 6.16], [7.074, 2.346, 10.647], [4.071, 11.102, 7.219], [10.478, 2.298, 9.564], [5.032, 10.001, 2.252], [11.373, 7.358, 3.875], [10.347, 1.65, 7.383], [1.722, 8.393, 3.719], [4.8, 0.857, 8.894], [11.619, 10.761, 10.618], [2.021, 0.03, 8.098], [11.42, 3.587, 4.646], [1.309, 4.296, 7.678], [1.592, 4.827, 11.627], [5.773, 4.151, 8.723], [5.721, 6.324, 5.641], [8.067, 6.979, 0.875], [7.756, 5.319, 5.166], [10.702, 10.813, 1.784], [5.48, 7.447, 10.899], [2.259, 3.76, 9.74], [2.279, 8.41, 1.038], [2.609, 1.454, 9.863], [11.445, 4.327, 1.126], [3.061, 3.55, 6.266], [7.216, 4.069, 2.355], [5.847, 1.314, 0.789], [6.819, 3.166, 5.816], [5.346, 8.417, 4.75], [2.71, 0.406, 0.228], [2.375, 8.439, 9.544], [1.121, 10.448, 0.829], [3.138, 10.937, 3.529], [9.87, 1.86, 4.168], [3.366, 1.949, 1.807], [4.392, 4.56, 10.493], [4.982, 2.584, 7.27], [1.58, 1.042, 3.098], [2.714, 5.649, 2.97], [5.779, 3.641, 0.538], [1.291, 7.086, 11.136], [0.747, 9.899, 8.686], [4.732, 11.097, 0.002], [0.333, 5.265, 3.165], [9.794, 1.069, 0.966], [4.79, 11.683, 5.08], [0.631, 0.916, 6.557], [11.236, 0.015, 3.769], [8.355, 1.473, 5.857], [8.271, 1.978, 2.48], [3.404, 4.195, 1.26], [6.78, 10.462, 4.561], [10.839, 3.904, 6.871], [3.902, 9.083, 11.159], [4.028, 4.994, 4.76]]}}, "structure_relaxed_by_dft": {"cubic_cell_side_angstrom": 11.729, "positions_angstrom": {"B": [[8.569, 10.047, 5.497], [4.726, 8.079, 2.89], [6.504, 7.323, 9.116], [6.9, 10.67, 2.555], [7.803, 11.297, 6.376], [7.766, 3.71, 9.141], [2.234, 9.851, 4.933], [9.043, 10.437, 7.235], [8.752, 0.411, 7.589], [3.14, 7.52, 2.734], [8.32, 5.533, 3.144], [8.888, 3.032, 10.43], [7.51, 8.63, 5.294], [6.752, 0.599, 2.479], [6.126, 0.606, 10.457], [9.34, 1.377, 10.803], [6.68, 8.999, 9.499]], "H": [[8.065, 0.812, 8.476], [7.916, 7.875, 4.458], [9.397, 10.259, 4.638], [7.656, 9.99, 1.904], [6.734, 11.116, 6.901], [8.929, 0.404, 10.266], [8.046, 3.321, 8.037], [7.413, 8.279, 6.444], [7.001, 11.537, 10.328], [7.441, 6.674, 9.496], [10.224, 7.983, 3.154], [5.64, 7.417, 2.466], [5.864, 9.8, 9.158], [10.022, 9.475, 1.825], [8.526, 9.703, 8.024], [9.445, 5.049, 3.083], [8.826, 6.226, 8.08], [7.884, 4.89, 9.352], [6.958, 8.214, 8.362]], "O": [[10.005, 7.931, 9.556], [7.76, 9.368, 10.229], [10.121, 10.152, 10.872], [9.098, 8.068, 0.331], [8.186, 6.817, 2.483], [4.499, 6.146, 10.883], [8.496, 5.556, 0.158], [6.586, 7.254, 0.366], [10.452, 5.435, 10.095]], "Si": [[5.25, 6.295, 7.948], [5.525, 3.476, 3.949], [0.519, 10.656, 5.466], [9.231, 8.846, 10.655], [10.999, 7.375, 6.153], [11.546, 1.23, 10.992], [0.876, 6.587, 7.659], [11.215, 6.813, 9.683], [10.839, 9.583, 6.915], [5.042, 1.364, 3.33], [0.074, 2.035, 1.445], [1.568, 2.344, 5.002], [9.375, 5.821, 6.772], [3.124, 7.363, 7.732], [9.672, 4.605, 11.299], [3.621, 9.074, 6.203], [6.978, 2.483, 10.612], [4.047, 11.137, 7.244], [10.522, 2.494, 9.464], [5.022, 9.956, 2.252], [11.382, 7.379, 3.847], [10.328, 1.681, 7.323], [1.745, 8.388, 3.743], [4.863, 0.879, 8.891], [11.655, 10.678, 10.59], [1.993, 0.088, 8.096], [11.399, 3.627, 4.62], [1.24, 4.307, 7.614], [1.547, 4.832, 11.568], [5.764, 4.108, 8.785], [5.718, 6.276, 5.683], [8.082, 6.935, 0.891], [7.759, 5.306, 5.177], [10.702, 10.776, 1.764], [5.498, 7.446, 10.917], [2.109, 3.739, 9.665], [2.267, 8.402, 1.114], [2.716, 1.486, 9.788], [11.445, 4.307, 1.13], [3.034, 3.565, 6.27], [7.147, 4.052, 2.427], [5.834, 1.252, 0.854], [6.821, 3.159, 5.823], [5.394, 8.38, 4.808], [2.638, 0.456, 0.132], [2.404, 8.467, 9.594], [1.138, 10.451, 0.801], [3.164, 10.942, 3.49], [9.885, 1.872, 4.143], [3.356, 1.964, 1.705], [4.219, 4.59, 10.414], [4.973, 2.606, 7.271], [1.616, 1.05, 3.086], [2.721, 5.626, 2.949], [5.772, 3.609, 0.594], [1.262, 7.129, 11.16], [0.781, 9.899, 8.64], [4.702, 11.177, 11.641], [0.334, 5.275, 3.138], [9.704, 1.006, 1.022], [4.85, 11.642, 5.111], [0.623, 0.959, 6.543], [11.227, 0.009, 3.741], [8.354, 1.465, 5.822], [8.196, 1.943, 2.547], [3.396, 4.205, 1.176], [6.805, 10.406, 4.505], [10.772, 3.946, 6.844], [3.932, 9.069, 11.288], [4.008, 4.991, 4.77]]}}, "run_times": ["melt and quenches on learned NEPs in LAMMPS, and an anneal on PET-MAD-S 1.6, 6 runs (110 to 115 atoms): 3,017 to 5,046 s each on 4 vCPUs (AMD EPYC, Intel Xeon).", "r²SCAN+rVV10 relaxation in VASP, 6 runs (110 to 115 atoms): 624 to 1,334 s each on 16 vCPUs (AMD EPYC, Intel Xeon).", "r²SCAN response to a field in VASP, with no result, 2 runs: 68 to 71 s each on 16 vCPUs (Intel Xeon).", "r²SCAN+rVV10 elastic constants in VASP, 6 runs (110 to 115 atoms): 814 to 2,216 s each on 16 vCPUs (Intel Xeon).", "HSE06 levels in VASP, 4 runs (111 to 115 atoms): 81 to 116 s each on 16 vCPUs (AMD EPYC, Intel Xeon).", "r²SCAN optical spectrum in VASP, 4 runs (111 to 115 atoms): 496 to 1,134 s each on 16 vCPUs (AMD EPYC, Intel Xeon).", "r²SCAN response to a field in VASP, 2 runs (111 to 115 atoms): 1,021 to 1,461 s each on 16 vCPUs (Intel Xeon).", "r²SCAN+rVV10 force constants in VASP, 2 runs (111 to 115 atoms): 413 to 813 s each on 16 vCPUs (AMD EPYC, Intel Xeon)."]}